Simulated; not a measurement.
{"conductor": "Cu (fcc)", "boundary": "Σ5 (740)/(810)[001] asymmetric tilt boundary", "disorientation_deg": 36.9, "series": ["The resistance of grain boundaries in Cu (fcc): the misorientation of the (310) twin, on other planes through [001]", "The resistance of the Σ5 (740)/(810)[001] asymmetric tilt boundary in cubic conductors"], "method": "Landauer transmission at zero bias between two semi-infinite perfect crystals, from plane-wave PAW DFT in our DFT code, in r²SCAN, PBEsol and LAK (the meta-GGA of Lebeda, Aschebrock and Kümmel), all on one structure. The junction's potential comes from a slab of 439 atoms, with about 15 Å or more of each crystal, k-points that span 38 Å or more, a Gaussian smearing of 0.1 eV and no search for lower electronic states. Each crystal's potential comes from a bulk run of its own. The plane waves fade out smoothly around 450 eV in r²SCAN, 360 eV in PBEsol and 570 eV in LAK. The conductance per area, G, is averaged over the electrons' energies at 300 K, with the atoms at rest, and is summed over 342 inequivalent k-points in r²SCAN, which the program refined. With G₁ and G₂ the perfect crystals' ballistic conductances, the specific resistance is 1/G − (1/G₁ + 1/G₂)/2, a formula that takes the arriving electrons' directions to be randomised. 1 fΩ m² is 10⁻¹⁵ Ω m². In r²SCAN, PBEsol and LAK we left out the program's second self-consistent run, at 300 K and on refined k-points.", "structure_found_by": "The clean boundary is flat, ordered and at 0 K. 5,082 trials on interatomic potentials, ranked by the learned potential PET-MAD, proposed its forms. r²SCAN relaxed the best in a periodic bicrystal, whose boundaries are about 13 Å apart, and this is the lowest that ended soundly, or the simplest that ties with it. It was then set between two perfect crystals at r²SCAN's lattice, which were held at the offset of that bicrystal's grains, and r²SCAN relaxed the 19 Å between them again, in a slab with about 7 Å or more of each.", "tests": "On 15 ordered grain boundaries in 11 conductors, 25 Å of each crystal in the slab changed the resistance by at most 0.5%. Relaxing a region about 10 Å thicker around each of those boundaries changed its resistance by at most 2%. As a second code, SIESTA with TBtrans repeated 200 of our smaller ordered boundaries in PBEsol, on the same structures and by the same formula. Of those, 95 had a guest, and 183 were drawn at random. It gave no result on 2 more. Our DFT code's whole resistance differed from SIESTA's by a median 1.3%, and by at most 20%.", "lab_check": "This method missed its lab check. As a share of what measured polycrystals show for each boundary crossed, which is itself uncertain by up to twofold, the median resistance of clean coincidence boundaries was about 90% in Al, 20% in Cu and 20% in Ni. Against less certain measurements it was about 50% in Au and 80% in Mo. Aluminium's coherent twin resisted 9 times as much as in its one measurement, in each of two programs. Earlier studies by this method missed too, as real boundaries in bulk metals resisted more than the calculated ones.", "results": {"r²SCAN": {"specific_resistance_fOhm_m2": 0.196, "conductance_per_fOhm_m2": 0.9315, "perfect_crystal's_ballistic_conductance_per_fOhm_m2": {"lower grain": 1.16, "upper grain": 1.12}, "percent_of_channels_reflected": {"lower grain": 19.7, "upper grain": 16.8}, "percent_that_must_reflect_for_want_of_a_channel_at_the_same_wavevector_of_this_cell": {"lower grain": 4.0, "upper grain": 1.0}, "program's_estimate_of_the_k_sum's_error_in_the_conductance_percent": 0.6}, "PBEsol": {"specific_resistance_fOhm_m2": 0.195, "conductance_per_fOhm_m2": 0.9341, "perfect_crystal's_ballistic_conductance_per_fOhm_m2": {"lower grain": 1.16, "upper grain": 1.12}, "percent_of_channels_reflected": {"lower grain": 19.6, "upper grain": 16.8}, "percent_that_must_reflect_for_want_of_a_channel_at_the_same_wavevector_of_this_cell": {"lower grain": 4.0, "upper grain": 1.0}, "program's_estimate_of_the_k_sum's_error_in_the_conductance_percent": 0.5}, "LAK": {"specific_resistance_fOhm_m2": 0.2, "conductance_per_fOhm_m2": 0.9256, "perfect_crystal's_ballistic_conductance_per_fOhm_m2": {"lower grain": 1.16, "upper grain": 1.12}, "percent_of_channels_reflected": {"lower grain": 20.0, "upper grain": 17.1}, "percent_that_must_reflect_for_want_of_a_channel_at_the_same_wavevector_of_this_cell": {"lower grain": 4.0, "upper grain": 1.0}, "program's_estimate_of_the_k_sum's_error_in_the_conductance_percent": 0.5}}, "range_across_methods_as_percent_of_their_mean": 2.8, "resistivity_that_one_such_boundary_across_a_line_every_10_nm_would_add_uOhm_cm": {"r²SCAN": 1.96, "PBEsol": 1.95, "LAK": 2.0}, "the_boundary": {"about": "In r²SCAN, for the clean boundary in the periodic bicrystal. A bond joins atoms within 3.05 Å. An atom is disturbed if its neighbours lie, as a root mean square, over a tenth of the shortest bond from their places in either grain.", "lattice_constants_A": [3.576, 3.576, 3.576], "energy_J_m2": 1.017, "excess_volume_A3_per_A2": 0.32, "repeat's_area_A2": 103.1, "the_boundary's_plane_is": "no mirror or glide plane", "disturbed_atoms_per_nm2": 36.9, "net_bonds_missing_per_nm2": 20.4, "shortest_distances_A": {"bicrystal": {"Cu–Cu": 2.3}, "bulk": {"Cu–Cu": 2.53}}}, "its_electrons": {"method": "r²SCAN", "percent_reflected_at_0.15_eV_below_the_Fermi_level_at_it_and_0.15_eV_above": [17, 18, 19], "least_and_most_Bader_charge_e": {"between_the_crystals": {"Cu": [-0.1, 0.12]}, "in_the_lower_crystal": {"Cu": 0.0}}}, "structure": {"repeat_in_the_plane_A": [[7.1513, 0.0, 0.0], [1.7878, 14.4139, 0.0]], "lower_crystal": {"fills_the_heights_below_A": 2.994, "vectors_A": [[-3.5757, 0.0, 0.0], [1.7878, -14.4139, 0.0], [1.7878, -3.9915, 0.2218]], "atoms_A": [["Cu", 7.151, 0.0, 6.209]]}, "atoms_between_A": [["Cu", 5.364, 12.64, 3.096], ["Cu", 1.786, 12.64, 3.097], ["Cu", 7.151, 8.645, 3.324], ["Cu", 3.575, 8.645, 3.324], ["Cu", 1.787, 4.655, 3.548], ["Cu", 5.364, 4.655, 3.548], ["Cu", 3.576, 0.669, 3.762], ["Cu", 7.149, 0.669, 3.762], ["Cu", 7.151, 11.086, 3.989], ["Cu", 3.575, 11.087, 3.991], ["Cu", 1.788, 7.094, 4.216], ["Cu", 5.363, 7.094, 4.217], ["Cu", 3.575, 3.104, 4.444], ["Cu", 7.151, 3.103, 4.444], ["Cu", 7.15, 13.53, 4.65], ["Cu", 3.575, 13.533, 4.641], ["Cu", 1.789, 9.533, 4.876], ["Cu", 5.361, 9.533, 4.876], ["Cu", 3.575, 5.542, 5.103], ["Cu", 7.151, 5.541, 5.103], ["Cu", 5.363, 1.558, 5.323], ["Cu", 1.787, 1.555, 5.322], ["Cu", 1.783, 11.978, 5.528], ["Cu", 5.366, 11.978, 5.528], ["Cu", 3.575, 7.983, 5.767], ["Cu", 7.15, 7.98, 5.765], ["Cu", 5.363, 3.99, 5.994], ["Cu", 1.787, 3.989, 5.995], ["Cu", -0.005, 0.011, 6.192], ["Cu", 3.578, 0.011, 6.192], ["Cu", 7.15, 10.413, 6.422], ["Cu", 3.574, 10.422, 6.428], ["Cu", 5.361, 6.43, 6.655], ["Cu", 1.788, 6.43, 6.654], ["Cu", 7.151, 2.439, 6.893], ["Cu", 3.573, 2.439, 6.893], ["Cu", 3.573, 12.876, 7.055], ["Cu", 7.15, 12.867, 7.089], ["Cu", 5.363, 8.865, 7.323], ["Cu", 1.785, 8.864, 7.323], ["Cu", 3.573, 4.875, 7.547], ["Cu", 7.15, 4.876, 7.548], ["Cu", 1.786, 0.894, 7.767], ["Cu", 5.362, 0.902, 7.77], ["Cu", 5.377, 11.311, 7.948], ["Cu", 1.77, 11.311, 7.948], ["Cu", 7.149, 7.316, 8.208], ["Cu", 3.574, 7.314, 8.214], ["Cu", 5.361, 3.328, 8.442], ["Cu", 1.786, 3.322, 8.447], ["Cu", 1.772, 13.77, 8.611], ["Cu", 5.374, 13.77, 8.611], ["Cu", 3.573, 9.733, 8.866], ["Cu", 7.149, 9.739, 8.889], ["Cu", 1.789, 5.774, 9.084], ["Cu", 5.358, 5.774, 9.087], ["Cu", 7.144, 1.774, 9.353], ["Cu", 3.577, 1.775, 9.353], ["Cu", 3.572, 12.219, 9.423], ["Cu", 7.149, 12.182, 9.567], ["Cu", 1.784, 8.219, 9.771], ["Cu", 5.362, 8.221, 9.772], ["Cu", 7.15, 4.195, 10.0], ["Cu", 3.571, 4.196, 10.005], ["Cu", 1.784, 0.267, 10.213], ["Cu", 5.36, 0.234, 10.235], ["Cu", 5.341, 10.61, 10.323], ["Cu", 1.804, 10.607, 10.324], ["Cu", 7.147, 6.66, 10.653], ["Cu", 3.573, 6.66, 10.682], ["Cu", 5.361, 2.677, 10.887], ["Cu", 1.784, 2.677, 10.901], ["Cu", 1.813, 13.113, 10.982], ["Cu", 5.33, 13.114, 10.981], ["Cu", 1.78, 5.06, 11.431], ["Cu", 5.365, 5.051, 11.436], ["Cu", 3.573, 9.136, 11.574], ["Cu", 7.145, 9.246, 11.582], ["Cu", 3.571, 11.564, 11.765], ["Cu", 3.602, 1.07, 11.853], ["Cu", 7.115, 1.07, 11.856], ["Cu", 1.757, 7.529, 12.086], ["Cu", 5.384, 7.524, 12.087], ["Cu", 5.867, 11.312, 12.509], ["Cu", 8.425, 11.311, 12.509], ["Cu", 7.146, 13.573, 12.562], ["Cu", 3.571, 13.853, 12.592], ["Cu", 3.553, 3.862, 12.888], ["Cu", 7.163, 3.855, 12.89], ["Cu", 1.783, 2.033, 13.179], ["Cu", 5.355, 2.094, 13.184], ["Cu", 1.779, 5.679, 13.657], ["Cu", 5.357, 5.675, 13.658], ["Cu", 3.569, 7.493, 13.699], ["Cu", 7.144, 7.49, 13.733], ["Cu", 1.769, 9.301, 13.832], ["Cu", 5.367, 9.301, 13.83], ["Cu", 3.567, 11.092, 14.1], ["Cu", 5.334, 12.929, 14.315], ["Cu", 1.801, 12.929, 14.315], ["Cu", 7.144, 11.084, 14.427], ["Cu", 5.355, 0.208, 14.71], ["Cu", 1.779, 0.228, 14.794], ["Cu", 3.571, 1.955, 14.836], ["Cu", 7.14, 1.955, 14.834], ["Cu", 1.779, 3.69, 15.006], ["Cu", 5.355, 3.698, 15.022], ["Cu", 3.566, 5.464, 15.28], ["Cu", 7.145, 5.465, 15.285], ["Cu", 1.789, 7.31, 15.49], ["Cu", 5.346, 7.309, 15.489], ["Cu", 3.567, 9.078, 15.659], ["Cu", 7.142, 9.045, 15.713], ["Cu", 5.298, 10.843, 15.937], ["Cu", 1.836, 10.842, 15.938], ["Cu", 3.567, 12.611, 16.156], ["Cu", 7.142, 12.655, 16.214], ["Cu", 3.573, -0.024, 16.438], ["Cu", 7.135, -0.024, 16.438], ["Cu", 5.354, 1.758, 16.641], ["Cu", 1.778, 1.779, 16.664], ["Cu", 3.567, 3.512, 16.834], ["Cu", 7.141, 3.513, 16.834], ["Cu", 1.781, 5.281, 17.031], ["Cu", 5.352, 5.284, 17.032], ["Cu", 7.142, 7.062, 17.254], ["Cu", 3.566, 7.069, 17.252], ["Cu", 1.787, 8.842, 17.481], ["Cu", 5.346, 8.842, 17.481], ["Cu", 7.141, 10.616, 17.687], ["Cu", 3.566, 10.607, 17.727], ["Cu", 1.786, 12.381, 17.952], ["Cu", 5.346, 12.381, 17.952], ["Cu", 3.565, 14.164, 18.183], ["Cu", 7.141, 14.171, 18.203], ["Cu", 3.566, 1.533, 18.416], ["Cu", 7.14, 1.533, 18.416], ["Cu", 5.353, 3.309, 18.618], ["Cu", 1.778, 3.315, 18.626], ["Cu", 3.566, 5.079, 18.822], ["Cu", 7.14, 5.078, 18.822], ["Cu", 5.353, 6.845, 19.035], ["Cu", 1.777, 6.844, 19.035], ["Cu", 7.141, 8.617, 19.253], ["Cu", 3.565, 8.612, 19.263], ["Cu", 1.772, 10.383, 19.493], ["Cu", 5.358, 10.383, 19.494], ["Cu", 3.565, 12.157, 19.724], ["Cu", 7.141, 12.155, 19.715], ["Cu", 5.35, 13.935, 19.949], ["Cu", 1.779, 13.935, 19.949], ["Cu", 5.352, 1.307, 20.178], ["Cu", 1.777, 1.305, 20.173], ["Cu", 7.139, 3.086, 20.392], ["Cu", 3.565, 3.087, 20.392], ["Cu", 1.776, 4.859, 20.61], ["Cu", 5.352, 4.857, 20.608], ["Cu", 3.564, 6.625, 20.824], ["Cu", 7.14, 6.626, 20.822], ["Cu", 5.353, 8.392, 21.044], ["Cu", 1.775, 8.392, 21.043], ["Cu", 7.14, 10.162, 21.269], ["Cu", 3.564, 10.162, 21.269], ["Cu", 1.775, 11.938, 21.495], ["Cu", 5.353, 11.938, 21.495], ["Cu", 3.564, 13.716, 21.719], ["Cu", 7.139, 13.715, 21.716]], "upper_crystal": {"fills_the_heights_above_A": 21.828, "vectors_A": [[3.5757, 0.0, 0.0], [1.7878, 14.4139, 0.0], [1.7878, 1.774, 0.2218]], "atoms_A": [["Cu", 8.927, 3.296, 18.613]]}}, "run_times": ["r²SCAN relaxation between two leads, in our DFT code (295 atoms): 30 s on one H200.", "r²SCAN transmission in our DFT code (439 atoms): 789 s on one H100.", "PBEsol transmission in our DFT code (439 atoms): 750 s on one H100.", "LAK transmission in our DFT code (439 atoms): 901 s on one H100."]}